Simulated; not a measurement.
{"formula": "NaPuWO4(SeO4)", "space_group": "I-4", "property": "orbital make-up of the electronic states", "method": {"name": "r²SCAN+U (U = 1 eV on Pu and 3 eV on W), with Löwdin's projections of the states", "program": "dft", "known_error": "We haven't tested it with a U on an f shell, and without a U another choice of orbitals often changes a share by 10 to 60% of itself, and typically moves a centre by 0.1 eV, or by 0.3 for an early metal's d and 0.7 for a metal's p."}, "notes": ["The DFT code projects the states on free atoms' orbitals, made orthogonal by Löwdin's method, and our own script averages over energy, so counts and shares are approximate.", "A shell's centre is the mean energy of the middle 80% of its filled states, over all its element's atoms, and its marks are the means around their 10% and 90% points. Its count includes its share of the bonds, so a formally empty shell has one too.", "What a shell has below the lowest energy that is counted, as in the 2s bands of N, O and F, is left out, so its count can be short.", "Energies are from the valence-band top, and states are counted down to −12 eV. A shell may have gaps between its marks, so its centre is a mean and needn't be a level. Weight in a distant band can pull a mark far out, and the centre too.", "The U lowers the filled states of the shell that it acts on and raises the empty ones, so these figures depend on its size.", "In reality the 5f states of Pu are much changed by spin–orbit coupling and by correlation, which are left out, so their figures are only a rough guide.", "The shares of the highest filled and the lowest empty state are means over any states that are degenerate with them. Those within 0.3 eV can differ, since a flatter band nearby can outweigh that state.", "The rest of the states lies in shells that aren't named, such as most elements' outer s, or in no orbital, as between the atoms. Most metals' empty p shells aren't projected on, so their neighbours' counts and shares take in part of that weight.", "The d shell of Pu is wide enough to take in part of the neighbours' states, so its weight in the filled states can be too high.", "These states are calculated without spin–orbit coupling, which would split Se 4p and W 5d.", "The remaining notes are on the crystal's structure and ground state.", "With spin–orbit coupling a gap in r²SCAN+U is usually too narrow, so it needn't be nearer the real one than the gap without.", "r²SCAN+U can choose the wrong magnetic order, or give one to a crystal that really has none."], "caution": "The crystal's structure or ground state is in some doubt; see the notes after the results.", "values": {"filled_shells": {"Pu 6d": {"electrons_per_atom": 1.1, "centre_eV": -5.5, "lower_mark_eV": -8.0, "upper_mark_eV": -3.4}, "Pu 5f": {"electrons_per_atom": 5.1, "centre_eV": -0.8, "lower_mark_eV": -2.7, "upper_mark_eV": -0.1}, "W 5d": {"electrons_per_atom": 3.1, "centre_eV": -5.96, "lower_mark_eV": -6.6, "upper_mark_eV": -4.8}, "Se 4p": {"electrons_per_atom": 1.4, "centre_eV": -8.05, "lower_mark_eV": -8.2, "upper_mark_eV": -6.6}, "O 2p": {"electrons_per_atom": 4.8, "centre_eV": -4.49, "lower_mark_eV": -7.2, "upper_mark_eV": -2.8}}, "shares_within_0.3_eV_of_the_valence_band_top_percent": {"Pu 5f": 93, "O 2p": 4, "the rest": 1}, "shares_within_0.3_eV_of_the_conduction_band_bottom_percent": {"Pu 5f": 83, "W 5d": 5, "O 2p": 5, "Pu 6d": 2, "the rest": 5}, "shares_of_the_highest_filled_state_percent": {"Pu 5f": 93, "O 2p": 5, "the rest": 1}, "shares_of_the_lowest_empty_state_percent": {"Pu 5f": 70, "W 5d": 8, "O 2p": 6, "Pu 6d": 1, "the rest": 14}, "other_spins_edge_below_the_valence_band_top_eV": 2.59, "other_spins_edge_above_the_conduction_band_bottom_eV": 0.68, "top_and_bottom_have_opposite_spins": false}, "structure": {"cell": {"a": 5.244, "c": 11.551}, "sites": [["Na", "2a", 0, 0, 0], ["Pu", "2c", 0, 0.5, 0.25], ["W", "2b", 0, 0, 0.5], ["Se", "2d", 0, 0.5, 0.75], ["O", "8g", 0.1316, 0.2523, 0.4148], ["O", "8g", 0.1437, 0.7198, 0.8291]], "relaxed_in": "r²SCAN+U (U = 1 eV on Pu and 3 eV on W)", "starting_structure": "a calculated one from the Open Quantum Materials Database"}, "ground_state": {"method": "r²SCAN+U", "program": "dft", "energy_above_hull_meV_per_atom": 55, "magnetic_order": "ferromagnetic", "kind_of_order_is_decided_in_this_method": false}, "notes_on_the_results": {"notes": ["The remaining notes are on the crystal's structure and ground state.", "The ground state's moments on plutonium are the spins alone, without the orbital moments that spin–orbit coupling brings. The real moments on plutonium, and their order, may be quite different, or they may vanish.", "The magnetic order is undecided, since the lowest states are too close to rank with confidence.", "The gap depends on the order: in r²SCAN+U and on the same k-points, another state, with opposed spins and no net moment, has a gap that is 0.05 eV wider.", "An order of the f orbitals strains the crystal by up to 0.2%, which is averaged out in the structure that is given.", "The electrons with a U may settle in several states, and this is the lowest that a search found in this cell."]}, "run_times": {"this_property": ["r²SCAN+U single point with density of states (12 atoms, 6×6×6 k-mesh, 12×12×12 k-mesh for the density of states, spin-polarised): 3.1 min on 16 vCPUs (Intel Xeon)."]}}